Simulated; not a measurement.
{"property": "core-level binding energies and their shifts (XPS)", "surface": "α-cristobalite SiO₂(101) with 4.9 single silanols per nm²", "species": "What this step leaves on the surface.", "step": "Next cycle's ligand exchange, on α-cristobalite SiO₂(101) with 4.9 single silanols per nm²: first HfCl₄ binds at O–H and loses Cl as HCl; then H₂O replaces the grafted group's Cl with OH, releasing HCl (three times); and in this step Hf(NMe₂)₄ binds at the grafted group's O–H and loses NMe₂ as HNMe₂", "equation": "Hf–O–H* + Hf(NMe₂)₄ → Hf–O–Hf(NMe₂)₃* + HNMe₂", "notation": "A star marks what is bound to the surface. The atoms before a grafted atom count the surface's hydrogens that its ligands have taken, and it may be bonded to more. NMe₂ is dimethylamido.", "molecules": ["HfCl₄, hafnium tetrachloride", "H₂O, water", "Hf(NMe₂)₄, tetrakis(dimethylamido)hafnium (TDMAH)", "HNMe₂, dimethylamine"], "series": ["Core levels after a step on α-cristobalite SiO₂(101) with 4.9 single silanols per nm²: first HfCl₄ binds at O–H and loses Cl as HCl; then H₂O replaces the grafted group's Cl with OH, releasing HCl (three times); and in this step M(NMe₂)₄ binds at the grafted group's O–H and loses NMe₂ as HNMe₂, changing the central atom M", "Core levels after a step on α-cristobalite SiO₂(101) with 4.9 single silanols per nm²: first HfCl₄ binds at O–H and loses Cl as HCl; then H₂O replaces the grafted group's Cl with OH, releasing HCl (three times); and in this step HfL₄ binds at the grafted group's O–H and loses L as HL, changing the ligand L", "Core levels after a step on α-cristobalite SiO₂(101) with 4.9 single silanols per nm², at a grafted M–OH: Hf(NMe₂)₄ binds at O–H and loses NMe₂ as HNMe₂, changing the hydroxide or amide that is grafted beneath"], "slab": "The slab was cut from the bulk crystal, with two sheets of tetrahedra. Its lowest layers are held at the bulk's places, and their cut bonds are capped with H. Its top was annealed with the learned potential PET-MAD-S 1.6, and r²SCAN+rVV10 then chose among several forms. Here its cell has 67 O, 32 Si, 35 H, 2 Hf, 6 C and 3 N in all, on 1.63 nm², which makes 0.61 of the added species per nm².", "definition": "A binding energy is the energy that takes one electron out of that atom's core shell, with the other electrons relaxed and the nuclei held, as in the main line of an X-ray photoelectron spectrum (XPS). It counts from the clean face's vacuum level, with the substrate's own lines held where they are on the clean face, as spectra are aligned in practice. A measured spectrum counts from the sample's Fermi level, and so lies several eV lower, so it's the distances between the lines here, the substrate's included, that compare with one. A shift is this line less the other, so that a positive one is a higher binding energy. Its initial-state part is the change in the depth of the shell's Kohn–Sham level without a hole, and its final-state part is the rest, which is negative where the hole is better screened. Satellites, multiplets and vibrations are left out.", "method": "Plane-wave PAW DFT in VASP 6.6.1, in r²SCAN, HSE06 and PBEsol, all on that one structure, with a cutoff of 450 eV, real-space projectors, Gaussian smearing of 0.05 eV, the Γ point, and the Coulomb kernel cut off across the vacuum. The PAW files are O, Si_GW, H, Hf_sv_GW, C and N_GW. Each energy is the difference of two self-consistent total energies, with and without the hole (ΔSCF). The hole is spherical and has no spin, and the rest of the core is frozen. The runs have no spin. The electron leaves the slab. Our own classical correction turns the thin slab, with a hole in every cell, into a thick solid with one hole. It treats the hole as a charge in a layered dielectric (after Komsa and Pasquarello, Phys. Rev. Lett. 110, 095505, 2013), whose permittivity is the slab's own answer to a field in r²SCAN. With a hole the bands' fillings are held, with few or no empty bands, so VASP's warnings of too few bands and of their order are expected. The energy is minimised until a step gains under 3 meV, or for at most 16 steps (twice, if those still gain over 30), in PBEsol from the ground state's orbitals, and then in each other functional from the last one's. That aims at the state which grows out of the ground state, though where the hole pulls an empty level down, electrons can drift into it. Charges are Bader's, from critic2, and count the hole's own. They're only a rough guide to a shift, since a hole makes its atom's basin swell, and the border between two atoms of one element moves easily. So a species' gain of Bader electrons overstates what the hole draws from the slab, most of all where its atom is bonded to the surface. A bond here is a distance within about 0.4 Å of the sum of two covalent radii.", "scale": "The calculation gives only differences, so each functional is made to match one measured line of each element, which no shift depends on: Hf 4f7/2 at 14.2 eV from the Fermi level in hafnium (as given by the X-Ray Data Booklet), with HSE06 made to match r²SCAN on HfCl4 gas instead; O 1s at 539.9 eV in H2O gas (as given by Ozaki et al., 2016); N 1s at 405.52 eV in NH3 gas (as given by Jana and Herbert, 2023); C 1s at 290.84 eV in CH4 gas (as given by Wang and Chong, 2025); Si 2p3/2 at 107.1 eV in SiH4 gas (our estimate from the 107.3 eV that Ozaki et al., 2016 give for Si 2p, which we take for the doublet's centre). ", "known_errors": "Our lab check was on OH, water and small molecules on oxides, half of them on TiO₂. r²SCAN missed 14 measured shifts between two lines of one element in one sample by 0.30 eV on average, or 11% of their mean size (HSE06 by 0.31 eV and PBEsol by 0.29 eV), and by 1.1 at most, and had the right sign in 14 of the 14 of 0.2 eV or more. It missed 4 distances between lines of unlike elements by 0.34 eV on average, or 0.16% (HSE06 by 0.26 eV and PBEsol by 0.53 eV), and by 0.5 at most. That met our own marks. It had no case like this one, with such a species on this sort of substrate, so these values' errors may be larger. A transition metal's own line in a compound is less sure: r²SCAN missed 6 measured shifts of Ti, Cr, Fe and Co between gases by 0.45 eV on average, or 18% (HSE06 by 0.30 eV). The scale of Hf is set in a metallic crystal, and carries over to other materials less well. On such scales r²SCAN's binding energies of gases were off from measurements by -0.1 to +0.1 eV for Sn, -1.2 to -0.3 eV for Ti, -1.1 to -0.3 eV for Cr, +0.3 to +0.4 eV for Fe and +0.2 to +0.9 eV for Co (at most 0.3%), and no other element was tested. A distance between such a line and another element's has that error too, and shifts between like compounds should be surer. On the molecules by which we chose the PAW files, r²SCAN's shifts differed on average from those of all-electron PySCF, whose whole core relaxes, by 0.04 eV for Hf (2%; 3 molecules; 0.25 eV in the final-state part alone), 0.03 eV for O (2%; 8 molecules; 0.05 eV in the final-state part alone), 0.04 eV for N (1%; 8 molecules; 0.02 eV in the final-state part alone), 0.05 eV for C (1%; 10 molecules; 0.03 eV in the final-state part alone) and 0.18 eV for Si (7%; 6 molecules; 0.11 eV in the final-state part alone). In tests on a few insulators and semiconductors, a line moved by 0.03 eV on average and 0.16 at most with the holes twice as far apart, at the same coverage (21 holes, in PBEsol); by 0.03 eV on average and 0.10 at most with a thicker slab (9 holes, in PBEsol); by 0.01 eV on average and 0.08 at most with a finer k-mesh (15 holes, in PBEsol); by 0.03 eV on average and 0.13 at most with a cutoff of 600 eV and exact projectors (9 holes, in r²SCAN). Between our thin slabs of one compound, the distance of the substrate's own lines from each other varies by up to about 0.4 eV (0.7 in SrTiO₃). No shift of a surface species from a free molecule was checked against measurements, and such a one also has the error of the face's vacuum level. The lines are for this coverage, and include the field of the species in the other cells. In three PBEsol tests outside metals, a quarter of the coverage moved a line by 0.14 to 0.37 eV, or 14 to 27% of the species' change to the vacuum level. A line also depends on its structure: bonds 0.02 Å shorter moved one molecule's Hf 4f by 0.22 eV.", "doubts_on_the_structure": ["Each line's atom is described by its bonds in the structure that was used."], "substrate": {"about": "Its own lines are of a hole on one atom near the clean slab's middle, which is only 4 Å under its outermost atoms, moved by their initial-state shifts to the mean of that element's atoms there.", "binding_energy_eV": {"Si 2p3/2": {"r²SCAN": 108.64, "HSE06": 108.69, "PBEsol": 108.4}, "O 1s": {"r²SCAN": 537.97, "HSE06": 537.95, "PBEsol": 537.94}}, "electronic_permittivity_in_the_slab's_middle_in_r²SCAN": 2.2, "change_of_the_vacuum_level_from_the_clean_face's_in_r²SCAN_eV": -0.26}, "lines": [{"line": "Hf 4f7/2", "atom": "Hf1", "which_is": "Hf in C6H21Hf2N3O3, bonded to 3 O, and to 2 O of the surface", "atoms_like_it_with_itself": 1, "bond_lengths_ang": {"O": [1.94, 2.08, 2.11], "surface O": [1.96, 2.0]}, "height_over_the_clean_face's_outermost_heavy_atom_ang": 0.9, "doubt": "Its energy was slow to settle, probably as electrons drifted into a level that the hole pulls down. So every functional's value may include some or all of that transfer, and a measured line may be split, or lie higher. ", "binding_energy_eV": {"r²SCAN": 22.34, "HSE06": 22.38, "PBEsol": 21.95}, "shifts": [{"from": "free Hf(NMe2)4's Hf bonded to 4 N", "eV": {"r²SCAN": 2.15, "HSE06": 2.19, "PBEsol": 2.03}, "initial-state_part_in_r²SCAN_eV": 2.11, "final-state_part_in_r²SCAN_eV": 0.04}], "in_r²SCAN": {"bader_charge_without_and_with_the_hole_e": [2.66, 2.84], "species'_gain_of_bader_electrons_with_the_hole": 0.38, "correction_for_the_hole's_images_already_included_eV": 2.2}}, {"line": "O 1s", "atom": "O2", "which_is": "O in C6H21Hf2N3O3, bonded to H and 2 Hf", "atoms_like_it_with_itself": 2, "bond_lengths_ang": {"H": [0.96], "Hf": [2.08, 2.23]}, "height_over_the_clean_face's_outermost_heavy_atom_ang": 1.3, "binding_energy_eV": {"r²SCAN": 537.33, "HSE06": 537.34, "PBEsol": 537.28}, "shifts": [{"from": "the substrate's own line", "eV": {"r²SCAN": -0.64, "HSE06": -0.61, "PBEsol": -0.66}, "initial-state_part_in_r²SCAN_eV": -0.38, "final-state_part_in_r²SCAN_eV": -0.26}, {"from": "free H2O's O bonded to 2 H", "eV": {"r²SCAN": -2.57, "HSE06": -2.56, "PBEsol": -2.62}, "initial-state_part_in_r²SCAN_eV": 0.2, "final-state_part_in_r²SCAN_eV": -2.77}], "in_r²SCAN": {"bader_charge_without_and_with_the_hole_e": [-1.35, -0.82], "species'_gain_of_bader_electrons_with_the_hole": 0.13, "range_of_the_like_atoms'_initial-state_shifts_from_this_one_eV": [0.0, 0.06], "correction_for_the_hole's_images_already_included_eV": 2.24}}, {"line": "N 1s", "atom": "N3", "which_is": "N in C6H21Hf2N3O3, bonded to 2 C and Hf", "atoms_like_it_with_itself": 3, "bond_lengths_ang": {"C": [1.45, 1.45], "Hf": [2.04]}, "height_over_the_clean_face's_outermost_heavy_atom_ang": 4.3, "binding_energy_eV": {"r²SCAN": 402.62, "HSE06": 402.66, "PBEsol": 402.79}, "shifts": [{"from": "free Hf(NMe2)4's N bonded to 2 C and Hf", "eV": {"r²SCAN": -0.34, "HSE06": -0.34, "PBEsol": -0.34}, "initial-state_part_in_r²SCAN_eV": 0.17, "final-state_part_in_r²SCAN_eV": -0.51}], "in_r²SCAN": {"bader_charge_without_and_with_the_hole_e": [-1.29, -1.2], "species'_gain_of_bader_electrons_with_the_hole": 0.1, "range_of_the_like_atoms'_initial-state_shifts_from_this_one_eV": [-0.03, 0.04], "correction_for_the_hole's_images_already_included_eV": 2.44}}, {"line": "C 1s", "atom": "C4", "which_is": "C in C6H21Hf2N3O3, bonded to 3 H and N", "atoms_like_it_with_itself": 6, "bond_lengths_ang": {"H": [1.09, 1.1, 1.1], "N": [1.45]}, "height_over_the_clean_face's_outermost_heavy_atom_ang": 4.2, "binding_energy_eV": {"r²SCAN": 290.5, "HSE06": 290.52, "PBEsol": 290.47}, "shifts": [{"from": "free Hf(NMe2)4's C bonded to 3 H and N (the mean of 8 such atoms, at 290.92 eV in r²SCAN, which lie from 290.85 to 290.98)", "eV": {"r²SCAN": -0.41, "HSE06": -0.42, "PBEsol": -0.42}, "initial-state_part_in_r²SCAN_eV": 0.11, "final-state_part_in_r²SCAN_eV": -0.52}], "in_r²SCAN": {"bader_charge_without_and_with_the_hole_e": [0.36, -0.75], "species'_gain_of_bader_electrons_with_the_hole": 0.08, "range_of_the_like_atoms'_initial-state_shifts_from_this_one_eV": [-0.11, 0.13], "correction_for_the_hole's_images_already_included_eV": 2.43}}, {"line": "Hf 4f7/2", "atom": "Hf5", "which_is": "Hf in C6H21Hf2N3O3, bonded to 3 N and 2 O, and to O of the surface", "atoms_like_it_with_itself": 1, "bond_lengths_ang": {"N": [2.04, 2.05, 2.07], "O": [2.23, 2.24], "surface O": [2.52]}, "height_over_the_clean_face's_outermost_heavy_atom_ang": 2.5, "binding_energy_eV": {"r²SCAN": 20.53, "HSE06": 20.54, "PBEsol": 20.18}, "shifts": [{"from": "free Hf(NMe2)4's Hf bonded to 4 N", "eV": {"r²SCAN": 0.33, "HSE06": 0.35, "PBEsol": 0.26}, "initial-state_part_in_r²SCAN_eV": 0.86, "final-state_part_in_r²SCAN_eV": -0.53}], "in_r²SCAN": {"bader_charge_without_and_with_the_hole_e": [2.46, 2.48], "species'_gain_of_bader_electrons_with_the_hole": 0.11, "correction_for_the_hole's_images_already_included_eV": 2.35}}, {"line": "O 1s", "atom": "O6", "which_is": "O in C6H21Hf2N3O3, bonded to H and Hf", "atoms_like_it_with_itself": 1, "bond_lengths_ang": {"H": [0.96], "Hf": [1.94]}, "height_over_the_clean_face's_outermost_heavy_atom_ang": 2.0, "binding_energy_eV": {"r²SCAN": 537.38, "HSE06": 537.38, "PBEsol": 537.38}, "shifts": [{"from": "the substrate's own line", "eV": {"r²SCAN": -0.59, "HSE06": -0.57, "PBEsol": -0.56}, "initial-state_part_in_r²SCAN_eV": -0.55, "final-state_part_in_r²SCAN_eV": -0.04}, {"from": "free H2O's O bonded to 2 H", "eV": {"r²SCAN": -2.52, "HSE06": -2.52, "PBEsol": -2.52}, "initial-state_part_in_r²SCAN_eV": 0.03, "final-state_part_in_r²SCAN_eV": -2.55}], "in_r²SCAN": {"bader_charge_without_and_with_the_hole_e": [-1.3, -0.78], "species'_gain_of_bader_electrons_with_the_hole": 0.17, "correction_for_the_hole's_images_already_included_eV": 2.26}}, {"line": "O 1s", "atom": "O7", "which_is": "surface O bonded to H and Si, and to Hf of the species", "atoms_like_it_with_itself": 1, "bond_lengths_ang": {"H": [0.97], "Si": [1.65], "species Hf": [2.52]}, "height_over_the_clean_face's_outermost_heavy_atom_ang": 0.1, "binding_energy_eV": {"r²SCAN": 538.8, "HSE06": 538.81, "PBEsol": 538.68}, "shifts": [{"from": "the substrate's own line", "eV": {"r²SCAN": 0.83, "HSE06": 0.86, "PBEsol": 0.73}, "initial-state_part_in_r²SCAN_eV": 0.76, "final-state_part_in_r²SCAN_eV": 0.07}], "in_r²SCAN": {"bader_charge_without_and_with_the_hole_e": [-1.5, null], "correction_for_the_hole's_images_already_included_eV": 2.16}}, {"line": "O 1s", "atom": "O8", "which_is": "surface O bonded to Si, and to Hf of the species", "atoms_like_it_with_itself": 1, "bond_lengths_ang": {"Si": [1.59], "species Hf": [2.0]}, "height_over_the_clean_face's_outermost_heavy_atom_ang": -0.1, "binding_energy_eV": {"r²SCAN": 536.53, "HSE06": 536.53, "PBEsol": 536.58}, "shifts": [{"from": "the substrate's own line", "eV": {"r²SCAN": -1.44, "HSE06": -1.43, "PBEsol": -1.37}, "initial-state_part_in_r²SCAN_eV": -0.93, "final-state_part_in_r²SCAN_eV": -0.51}], "in_r²SCAN": {"bader_charge_without_and_with_the_hole_e": [-1.49, -0.84], "correction_for_the_hole's_images_already_included_eV": 2.13}}, {"line": "O 1s", "atom": "O9", "which_is": "surface O bonded to Si, and to Hf of the species", "atoms_like_it_with_itself": 1, "bond_lengths_ang": {"Si": [1.6], "species Hf": [1.96]}, "height_over_the_clean_face's_outermost_heavy_atom_ang": -0.4, "binding_energy_eV": {"r²SCAN": 536.84, "HSE06": 536.83, "PBEsol": 536.85}, "shifts": [{"from": "the substrate's own line", "eV": {"r²SCAN": -1.13, "HSE06": -1.12, "PBEsol": -1.09}, "initial-state_part_in_r²SCAN_eV": -0.57, "final-state_part_in_r²SCAN_eV": -0.56}], "in_r²SCAN": {"bader_charge_without_and_with_the_hole_e": [-1.48, -0.83], "correction_for_the_hole's_images_already_included_eV": 2.12}}], "agreement_of_the_functionals": {"shifts_whose_sign_they_agree_on": 11, "shifts_whose_sign_they_disagree_on": 0, "their_mean_span": "0.06 eV, or 5% of the shifts' mean size"}, "clean_face's_top_atoms'_binding_energies_in_r²SCAN_eV": ["O bonded to H and Si, 0.3 Å deep: 538.52", "O bonded to 2 Si, 1.3 Å deep: 538.13", "O bonded to 2 Si, 1.9 Å deep: 538.04", "O bonded to 2 Si, 2.9 Å deep: 537.98"], "structure": {"about": "In Å, with z along the outward normal. The atoms with lines are numbered, and the rest of the species and the slab's nearest atoms follow.", "cell_ang": [[12.857, 0.0, 0.0], [-2.052, 12.692, 0.0], [0.0, 0.0, 25.0]], "atoms": ["Hf1 0.00 0.00 0.00", "O2 1.85 0.88 0.37", "N3 2.74 0.23 3.39", "C4 3.94 -2.89 3.25", "Hf5 3.20 -0.46 1.52", "O6 -1.62 0.12 1.07", "O7 3.34 -1.32 -0.84", "O8 -0.39 1.68 -1.01", "O9 -0.28 -1.40 -1.34", "O 1.14 -1.29 1.22", "H 0.99 -2.23 1.29", "H 2.05 1.74 -0.01", "H -1.96 -0.20 1.90", "C 1.62 -0.22 4.19", "C 3.48 1.26 4.11", "H 0.94 0.60 4.42", "H 1.05 -1.00 3.67", "H 1.96 -0.64 5.15", "H 4.34 1.59 3.53", "H 3.84 0.88 5.08", "H 2.84 2.13 4.33", "C 5.03 -3.05 1.17", "N 4.11 -2.26 1.95", "H 5.18 -2.63 0.17", "H 4.70 -4.10 1.07", "H 6.03 -3.09 1.64", "H 3.25 -2.32 3.88", "H 3.56 -3.92 3.16", "H 4.90 -2.95 3.79", "C 4.63 2.20 0.82", "N 4.76 0.78 1.07", "C 6.13 0.36 0.81", "H 3.66 2.58 1.17", "H 5.39 2.78 1.36", "H 4.73 2.45 -0.24", "H 6.25 -0.71 1.01", "H 6.43 0.55 -0.22", "H 6.84 0.90 1.46", "H 3.21 -2.28 -0.87", "Si -0.22 2.53 -2.34", "Si -0.40 -2.17 -2.75", "Si 3.47 -0.59 -2.32", "H 4.37 -4.60 -0.86", "H 9.57 1.17 -0.55", "O 0.17 -1.16 -3.90", "O 0.00 1.49 -3.58", "O 3.68 -1.75 -3.43", "O 4.69 0.45 -2.27", "O 2.09 0.19 -2.65", "O -1.55 3.40 -2.67", "O 1.04 3.56 -2.24", "O 0.47 -3.54 -2.77", "O -1.91 -2.63 -3.08", "O 3.50 -4.59 -1.28", "O 5.33 4.90 -1.29", "O 6.89 -4.56 -0.93", "O 5.91 2.77 -2.80", "O 7.23 0.57 -2.96", "H 6.23 4.84 -0.93", "O 8.97 1.60 -1.18", "O 5.87 -2.94 -2.68", "Si 5.10 4.17 -2.73"]}, "run_times": ["the ground state of a slab in VASP, in PBEsol and then r²SCAN and then HSE06, with its answer to a field (145 atoms): 960 s on 16 vCPUs (AMD EPYC).", "a core hole of a slab in VASP, in PBEsol and then r²SCAN and then HSE06, 9 runs (145 atoms): 625 to 1,825 s each on 16 vCPUs (AMD EPYC, Intel Xeon)."]}